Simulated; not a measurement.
{"formula": "ZrTi2PtN", "space_group": "P4/mmm", "property": "relaxed structure and formation energy", "method": {"name": "r²SCAN", "program": "dft", "known_error": "On compounds other than oxides and halides in our tests, it missed measured formation enthalpies by 0.06 eV per atom and volumes by 1.6% on average. Its competing phases and elements may have used any of our builds. Put on one zero, their energies agreed within 0.13 meV per atom in nine of ten, but about one magnetic run in fifty ended in another state."}, "notes": ["A learned potential took the relaxation's first steps, and DFT finished it. No distortion of lower symmetry was looked for, except any that an order of spins or orbitals brings, so the crystal may be unstable against one.", "The values with spin–orbit coupling rest on a further run, with no atom moved and the spins started along c. All the others leave it out.", "The hull is built from a list of measured and predicted phases of these elements, in the same method. Most of those were relaxed by a learned potential and then loosely by DFT, which in a few left the potential's cell as it was.", "In our tests the cohesive energies of 22 transition metals missed by 0.4 eV per atom on average, and a compound carries its elements' errors in proportion.", "The states at the Fermi level are averaged over about 0.1 eV.", "Our list of phases has no other structure of this formula, so none was compared."], "caution": "Some of these results are doubtful; see the notes after them.", "values": {"formation_energy_eV_per_atom": -1.292, "energy_above_hull_meV_per_atom": 65, "cohesive_energy_eV_per_atom": 6.4, "band_gap_eV": 0.0, "states_at_fermi_level_per_eV_per_atom": 0.61, "unenhanced_sommerfeld_coefficient_mJ_per_K2_per_mol_of_atoms": 1.43, "density_g_per_cm3": 8.88, "volume_Å3_per_atom": 14.81, "magnetic_order": "ferromagnetic", "kind_of_order_is_decided_in_this_method": false, "net_moment_μB_per_formula_unit": 0.16, "formation_energy_with_spin_orbit_eV_per_atom": -1.292, "band_gap_with_spin_orbit_eV": 0.0, "dimensions_of_bonding": 3, "is_polar": false, "nearest_neighbours_Å": {"Ti–N": 2.05, "Zr–N": 2.2, "Zr–Pt": 2.9}, "neighbours": {"Zr": "2 N at 2.20 Å (180° apart), 4 Pt at 2.90 Å and 8 Ti at 3.01 Å", "Ti": "2 N at 2.05 Å (180° apart), 4 Ti at 2.90 Å, 4 Zr at 3.01 Å and 4 Pt at 3.01 Å", "Pt": "4 Zr at 2.90 Å and 8 Ti at 3.01 Å [cuboctahedron]", "N": "4 Ti at 2.05 Å and 2 Zr at 2.20 Å [NTi₄Zr₂ octahedron]"}, "lowest_mixture_of_other_formulas": [{"formula": "Ti3PtN", "space_group": "R-3c", "share_of_atoms": 0.667, "formation_energy_eV_per_atom": -1.358, "structure_is_from": "Alexandria"}, {"formula": "Zr3PtN", "space_group": "Cmcm", "share_of_atoms": 0.333, "formation_energy_eV_per_atom": -1.357, "structure_is_from": "Alexandria"}], "energy_above_that_mixture_meV_per_atom": 65}, "structure": {"cell": {"a": 4.098, "c": 4.408}, "sites": [["Zr", "1a", 0, 0, 0], ["Ti", "2e", 0, 0.5, 0.5], ["Pt", "1c", 0.5, 0.5, 0], ["N", "1b", 0, 0, 0.5]], "relaxed_in": "r²SCAN", "before_relaxation": {"source": "a calculated one from the Alexandria database", "space_group": "P4/mmm", "cell": {"a": 4.114, "c": 4.445}, "sites": [["Zr", "1a", 0, 0, 0], ["Ti", "2e", 0, 0.5, 0.5], ["Pt", "1c", 0.5, 0.5, 0], ["N", "1b", 0, 0, 0.5]]}}, "notes_on_the_results": {"notes": ["Its moments are too faint for the states to be ranked, so the kind of order isn't decided.", "The formation energy is relative to ω-Zr (lower in r²SCAN than its usual form), ω-Ti (lower in r²SCAN than its usual form), fcc Pt and N₂ molecules.", "DFT often gives a metal weak moments that the real one lacks, so this one's may not be real.", "Its states at the Fermi level have no value with spin–orbit coupling, since the ground state and the further runs with it and without it don't all have the same net moment, which may or may not be the coupling's doing."]}, "run_times": {"relaxation_and_ground_state": ["The learned potential PET-MAD, first guess at the structure, which DFT may not use (5 atoms): 17 s on 4 vCPUs (AMD EPYC).", "r²SCAN single point, 11 runs: from 6 s (5 atoms, 128 k-points, spin-polarised) to 19 s (10 atoms, 216 k-points, spin-polarised, light settings) on 4 vCPUs (AMD EPYC), summing to 2.1 min.", "r²SCAN relaxation (5 atoms, 490 k-points, spin-polarised, 6 steps): 20 s on 4 vCPUs (AMD EPYC).", "r²SCAN single point with band energies (5 atoms, 1,134 k-points, bands at 283 k-points, spin-polarised): 11 s on 16 vCPUs (AMD EPYC).", "r²SCAN single point with density of states (5 atoms, 250 k-points, 2,000-point k-mesh for the density of states, spin-polarised): 18 s on 4 vCPUs (AMD EPYC).", "r²SCAN+SOC single point with density of states (5 atoms, 250 k-points, 2,000-point k-mesh for the density of states): 15 s on 16 vCPUs (AMD EPYC).", "Together these used 19 vCPU-minutes."]}}